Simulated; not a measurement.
{"formula": "ZnS", "space_group": "P6_3mc", "property": "surface energy and band edges", "of": {"face": "(1 0 -1 2)", "terminations": ["Zn, with S at 0.14 Å, ZnS at 0.23 Å, Zn at 0.33 Å and S at 0.46 Å beneath it as cut", "Zn, with 2 S at 0.19 Å beneath it as cut"]}, "method": {"name": "r²SCAN on a slab", "program": "dft"}, "notes": ["The cut parts a slightly buckled plane of atoms, and a face that ends in the whole plane can have very different values.", "The cut breaks 10.9 Zn–S (2.33 to 2.34 Å) bonds per nm², for the two new faces together.", "The slab's two sides differ, so its energy and stress are their means, and any pair of numbers is in the order of the terminations.", "The slab is bare and stoichiometric. A learned potential (PET-OMat) chose its cut.", "The remaining notes are on the crystal's structure and ground state.", "The gap in r²SCAN is typically 20 to 30% too narrow, by our tests."], "caution": "Some of these results are doubtful; see the notes after them.", "structure": {"cell": {"a": 3.811, "c": 62.244}, "sites": [["Zn", "2a", 0, 0, 0], ["Zn", "2a", 0, 0, 0.15], ["Zn", "2a", 0, 0, 0.2999], ["Zn", "2b", "1/3", "2/3", 0.05], ["Zn", "2b", "1/3", "2/3", 0.1999], ["Zn", "2b", "1/3", "2/3", 0.3499], ["Zn", "2b", "1/3", "2/3", 0.45], ["Zn", "2b", "1/3", "2/3", 0.6], ["Zn", "2b", "1/3", "2/3", 0.7499], ["Zn", "2b", "1/3", "2/3", 0.9], ["S", "2a", 0, 0, 0.0375], ["S", "2a", 0, 0, 0.1874], ["S", "2a", 0, 0, 0.3374], ["S", "2b", "1/3", "2/3", 0.0875], ["S", "2b", "1/3", "2/3", 0.2374], ["S", "2b", "1/3", "2/3", 0.3874], ["S", "2b", "1/3", "2/3", 0.4875], ["S", "2b", "1/3", "2/3", 0.6375], ["S", "2b", "1/3", "2/3", 0.7874], ["S", "2b", "1/3", "2/3", 0.9375]], "relaxed_in": "r²SCAN", "starting_structure": "a calculated one from the Materials Project", "slab": {"atoms": 240, "thickness_A": 19.7, "surface_cell": {"a": 3.81, "b": 62.59, "gamma": 90.0}}}, "values": {"mean_surface_energy_J_per_m2": null, "ionisation_energy_eV": null, "electron_affinity_eV": null}, "ground_state": {"method": "r²SCAN", "program": "dft", "energy_above_hull_meV_per_atom": 0, "magnetic_order": "none"}, "notes_on_the_results": {"notes": ["As cut, the slab has an electric field inside, from a polar cut or from charge that passes between its sides, and it wasn't relaxed. Another termination of this face needn't have one. Such a field tilts a slab's levels, and makes its energy depend on its thickness. So its figures are unreliable, and none is given as a value."], "on_the_method": {"known_error": "None applies, since it gives no value."}}, "run_times": {"this_property": ["The learned potential PET-OMat, first guess at the structure, which DFT may not use (40 atoms): 10 s on 4 vCPUs (AMD EPYC).", "The learned potential PET-OMat, screening and relaxations of candidate slabs, 8 runs: from 8 s (at most 128 atoms) to 4.1 min (at most 200 atoms, 4 faces) on 16 vCPUs, summing to 14 min.", "r²SCAN single point, 22 runs: from 28 s (40 atoms, 48 k-points) to 21 min (240 atoms, 6 k-points, cell with vacuum) on 16 vCPUs (AMD EPYC), summing to 2.7 h.", "r²SCAN single point, 7 runs (240 atoms, 15 k-points, cell with vacuum): 12 to 27 min each on 32 vCPUs, summing to 2.3 h.", "r²SCAN relaxation in a fixed cell, 4 runs (cell with vacuum): from 3.7 min (160 atoms, 5 k-points, 6 steps) to 11 min (240 atoms, 6 k-points, 5 steps) on 16 vCPUs (AMD EPYC), summing to 27 min.", "r²SCAN single point with band energies, 2 runs (240 atoms, 8 k-points, bands at 15 k-points, cell with vacuum): 11 to 14 min each on 32 vCPUs (AMD EPYC).", "r²SCAN single point with band energies (40 atoms, 36 k-points, bands at 1 k-point): 34 s on 4 vCPUs (AMD EPYC).", "HSE06 single point (40 atoms, 36 k-points): 64 s on 32 vCPUs (AMD EPYC).", "HSE06 single point, out of memory, 2 runs (160 atoms, 5 k-points, cell with vacuum): 63 to 81 s each on 16 vCPUs (AMD EPYC).", "Together these used 143 vCPU-hours.", "These runs were for 8 cuts of its faces together."]}}